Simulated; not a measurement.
{"formula": "BaSr2Sc2O6", "space_group": "I4/mmm", "property": "Seebeck coefficient against doping and temperature", "of": {"carriers": "holes"}, "method": {"name": "Boltzmann equation at a constant relaxation time, on r²SCAN's bands with spin–orbit coupling", "program": "The DFT code and BoltzTraP2 26.3.1", "known_error": "In our only tests with gaps over 1 eV in r²SCAN, on three oxides and TiCoSb, whose gaps reach 2.2 eV, it fell short of all 14 measured coefficients, typically by a third. Our checks add no k-points between the lines that a note describes, so a value can occasionally be off by several times what they show, above all where many bands cross near an edge, as in a supercell."}, "notes": ["Each mass is that of one parabolic band with as many holes and the same conductivity or Seebeck coefficient.", "While one sign of carrier conducts, the coefficient depends on how the relaxation time changes with energy, and not on its length. The second set of values has scattering in proportion to the density of states, which in doped crystals missed measurements by more, nearly always falling short, and sometimes had the wrong sign.", "Doping only moves the Fermi level in the static crystal's bands, which is crude at 10²¹ per cm³. Phonon drag and polarons are left out, and whether the crystal can be so doped or so heated isn't calculated.", "The remaining notes are on the crystal's structure and ground state.", "The gap in r²SCAN is typically 20 to 30% too narrow, by our tests."], "caution": "Some of these results are doubtful; see the notes after them.", "values": {"net_doping_per_cm3": [1e+18, 1e+19, 1e+20, 1e+21], "seebeck_coefficient_microvolt_per_K": {"300 K": [592, 394, 204, 73], "600 K": [691, 493, 299, 127], "900 K": [748, 549, 353, 169]}, "seebeck_coefficient_with_scattering_by_density_of_states_microvolt_per_K": {"300 K": [547, 349, 150, 51], "600 K": [632, 434, 240, 91], "900 K": [690, 492, 296, 123]}, "seebeck_coefficient_by_axis_microvolt_per_K": {"a": {"300 K": [592, 394, 204, 73], "600 K": [691, 493, 299, 127], "900 K": [747, 549, 353, 169]}, "c": {"300 K": [null, null, null, null], "600 K": [null, null, null, null], "900 K": [null, null, null, null]}}, "conductivity_over_relaxation_time_1e18_per_ohm_m_s": {"300 K": [0.018, 0.18, 1.8, 13], "600 K": [0.015, 0.15, 1.5, 13], "900 K": [0.013, 0.13, 1.3, 12]}, "conductivity_over_relaxation_time_by_axis_1e18_per_ohm_m_s": {"a": {"300 K": [0.028, 0.27, 2.6, 20], "600 K": [0.023, 0.23, 2.2, 19], "900 K": [0.02, 0.2, 2.0, 19]}, "c": {"300 K": [null, null, null, null], "600 K": [null, null, null, null], "900 K": [null, null, null, 0.011]}}, "fermi_level_below_the_valence_band_top_eV": {"300 K": [-0.12, -0.06, 0.01, 0.13], "600 K": [-0.3, -0.18, -0.05, 0.11], "900 K": [-0.5, -0.32, -0.13, 0.08]}, "conductivity_mass_in_electron_masses": {"300 K": [1.5, 1.5, 1.6, 2.1], "600 K": [1.9, 1.9, 1.9, 2.2], "900 K": [2.1, 2.1, 2.1, 2.3]}, "seebeck_mass_in_electron_masses": {"300 K": [2.1, 2.1, 2.2, 2.5], "600 K": [2.3, 2.3, 2.3, 2.4], "900 K": [2.4, 2.4, 2.4, 2.4]}, "highest_power_factor_over_relaxation_time_1e10_W_per_m_K2_s": {"300 K": 8.2, "600 K": 21, "900 K": 35}, "doping_at_that_power_factor_per_cm3": {"300 K": 3e+20, "600 K": 7e+20, "900 K": 1e+21}, "seebeck_coefficient_at_that_power_factor_microvolt_per_K": {"300 K": 127, "600 K": 148, "900 K": 169}, "gap_of_these_bands_eV": 2.35}, "structure": {"cell": {"a": 4.098, "c": 20.676}, "sites": [["Ba", "2a", 0, 0, 0], ["Sr", "4e", 0, 0, 0.1824], ["Sc", "4e", 0, 0, 0.3924], ["O", "4e", 0, 0, 0.2989], ["O", "8g", 0, 0.5, 0.0895]], "relaxed_in": "r²SCAN", "starting_structure": "a calculated one from the Open Quantum Materials Database"}, "ground_state": {"method": "r²SCAN", "program": "dft", "energy_above_hull_meV_per_atom": 55, "magnetic_order": "none"}, "notes_on_the_results": {"notes": ["The bands have a gap of 2.35 eV, against a gap of 2.35 eV without spin–orbit coupling.", "Within 0.3 eV of their top, the valence bands have maxima at the zone-boundary point k = (0.5, 0.5, 0.5) (one valley) and at the zone-boundary point k = (0.5, 0.5, 0.5) (one valley, 0.07 eV lower). Here k is in the reciprocal axes of the conventional cell. Valleys with a barrier of under 15 meV between them count as one. Where two bands cross, the interpolation can make the crossing look like a valley.", "The sums count the calculated bands' states within 1.2 eV of the band edges, with BoltzTraP2's limit on the Fermi function's argument (fd._FD_XMAX) set to 60. For the second set, our script finds the mean squared velocity at each energy in bins of 0.005 meV, on up to eight randomly shifted k-meshes.", "BoltzTraP2 interpolated the bands from 212 k-points that symmetry leaves distinct, and misses further points near the edges by about 1 meV. The crystal's lattice planes lie up to 10.3 Å apart, so each k-point near a band edge was put on a line of 12 across the zone, at right angles to those planes. As a check, the sums were repeated with lines of half as many, and with a Fourier series that is smoother from one line to the next, each time with other random shifts. That changes the given tables of Seebeck coefficients and conductivities by 5% or less, with a coefficient's size taken as at least 86 μV/K and at most 500. Any that it changes by over 5%, or doesn't give, is null, as is an axis's coefficient wherever its conductivity is. So is any mass or power factor that rests on one, or itself changes by over 10%, or whose best doping isn't settled.", "The values without an axis are for grains of all orientations side by side. It can conduct under 5% as well along c as it does at best, so the coefficient there is of little use.", "The highest power factor is sought among the dopings of 10¹⁷ to 10²¹ per cm³ that give the coefficient the carriers' own sign, and leave the Fermi level within 0.5 eV of the gap. At 900 K it is still rising at one of those limits."]}, "run_times": {"this_property": ["r²SCAN+SOC single point with band energies, 2 runs (11 atoms, 64 k-points): 18 s (bands at 30 k-points) and 25 s (bands at 70 k-points) on 16 vCPUs.", "r²SCAN+SOC single point with band energies (11 atoms, 64 k-points, bands at 9 k-points): 22 s on 4 vCPUs (Intel Xeon).", "r²SCAN+SOC single point with band energies (11 atoms, 64 k-points, bands at 129 k-points): 93 s on 4 vCPUs (Intel Xeon).", "BoltzTraP2, band interpolation and Boltzmann transport, 3 runs (11 atoms, 6 bands): from 11 s (212 irreducible k-points) to 13 s (117 irreducible k-points) on 4 vCPUs (AMD EPYC), summing to 35 s.", "BoltzTraP2, band interpolation and search for valleys (11 atoms, 6 bands, 89 irreducible k-points): 3 s on 4 vCPUs (AMD EPYC).", "Together these used 22 vCPU-minutes."]}}